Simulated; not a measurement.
{"formula": "LaBiCu2O2S2", "space_group": "P4mm", "property": "point defect", "of": {"defect": "N on O's site"}, "method": {"name": "r²SCAN supercell at one k-point, searched from several starting structures in PBEsol, corrected for its size, and set against HSE06's band edges", "program": "VASP 6.6.1, with our DFT code for the band edges and the permittivity, and pydefect 0.10.1 for the correction", "known_error": "Twenty-four acceptors' levels were 0.26 eV from measured ones on average, and mostly too deep; formation energies were 0.5 eV off for Schottky and Frenkel pairs, nearly all in halides, and a like calculation of neutral oxygen vacancies was 0.8 eV off."}, "notes": ["Charges from +1 to −1 were calculated, in a supercell of 64 atoms whose images lie 11.1 Å apart. There, at one mean-value k-point, away from Γ, VASP relaxed nine defect structures with PBEsol, and then, with r²SCAN, the best at each charge that the defect held. A relaxation stops, often at its first step in the second functional, once it is predicted to gain under 4 meV more in the first or 8 meV in the second, and that gain is counted. One that runs out of steps may have up to 50 meV left. The size correction (after Kumagai and Oba) uses a static permittivity of 22 to 44 by axis.", "N₂ and O₂ are taken as no richer than at 1000 K and 1 bar, and all else is at 0 K.", "Only the nearest neighbours are listed, so longer bonds may be left out.", "The remaining notes are on the crystal's structure and ground state.", "r²SCAN binds monovalent Cu in oxides too weakly against divalent Cu and the metal, by about 0.1 eV for each Cu atom in our test against measurement. So it makes Cu₂O unstable against CuO and Cu, though the real one is stable.", "The ground state's two gaps alone don't show whether spin–orbit coupling has inverted the bands.", "r²SCAN puts Cu's and Ag's filled d levels too high, so such a compound's gap is typically 0.6 to 1.1 eV too narrow, and can close.", "With spin–orbit coupling a gap in r²SCAN is usually too narrow, unless the bands are inverted, so it needn't be nearer the real one than the gap without."], "caution": "Some of these results are doubtful; see the notes after them.", "structure": {"cell": {"a": 3.924, "c": 8.579}, "sites": [["La", "1a", 0, 0, 0], ["Bi", "1b", 0.5, 0.5, 0.2965], ["Cu", "2c", 0.5, 0, 0.6567], ["O", "2c", 0.5, 0, 0.1614], ["S", "1a", 0, 0, 0.5071], ["S", "1b", 0.5, 0.5, 0.8286]], "relaxed_in": "r²SCAN", "starting_structure": "a calculated one from the Open Quantum Materials Database"}, "values": {"host_band_gap_eV": 1.42, "stable_charges": [0, -1], "transition_levels": [{"charges": "0/-1", "above_valence_band_eV": 0.02, "below_conduction_band_eV": 1.4, "kind": "shallow acceptor"}], "formation_energy_with_fermi_level_at_valence_band_top_eV": {"0": 3.35, "-1": 3.38}, "formation_energy_with_fermi_level_in_mid_gap_eV": 2.67, "growth_for_these_energies": {"favours_the_defect": "most", "chemical_potentials_from_elements_at_0_K_eV": {"N": -1.03, "O": -2.33}, "in_equilibrium_with": ["elemental Bi", "elemental Cu", "N₂ gas at 1000 K and 1 bar", "solid BiCuOS from OQMD", "solid BiCuS₂ from the Materials Project"]}}, "ground_state": {"method": "r²SCAN", "program": "our DFT code", "energy_above_hull_meV_per_atom": 2, "magnetic_order": "none"}, "notes_on_the_results": {"notes": ["Aligned by the mean electrostatic potential, HSE06's valence-band top lies 0.66 eV below r²SCAN's, and its conduction-band bottom 0.01 eV above r²SCAN's, whose gap is 0.75 eV with the supercell's settings. These values leave out spin–orbit coupling, which narrows the ground state's gap by 0.22 eV. Unless it is said below, a deep level stays put while those edges move, so its depth changes by that edge's shift.", "The level (0/−1) is shallow: no deeper state of its hole was found by a search that began in PBEsol, and a hydrogen-like model with a calculated band mass of 2.1 free-electron masses binds it by roughly 0.023 eV.", "At a charge of −1, it has 2 Bi at 2.19 Å, 2 La at 2.37 Å and 4 O at 2.82 Å, where O had 2 Bi at 2.28 Å, 2 La at 2.40 Å and 4 O at 2.77 Å.", "These energies put the crystal 2 meV per atom above its competing phases of other formulas, which is within the functional's error, so it is taken as level with them, which narrows the chemical potentials' range or fixes them.", "With the Fermi level at the valence-band top, the formation energy is 4.38 eV at a charge of +1. By these runs that charge is never stable, and in a larger cell the defect may not keep it."]}, "run_times": {"this_property": ["Our DFT code, r²SCAN single point, 2 runs (8 atoms): 11 s (64 k-points) and 16 s (294 k-points) on 4 vCPUs (Intel Xeon).", "Our DFT code, HSE06 single point (8 atoms, 128 k-points): 41 s on 16 vCPUs (Intel Xeon).", "Our DFT code, r²SCAN single point with band energies (8 atoms, 128 k-points, bands at 4 k-points): 11 s on 4 vCPUs (Intel Xeon).", "Our DFT code, r²SCAN DFPT Γ-point phonons, permittivity and Born charges with their ground state (8 atoms, 294 k-points, further k-points of its own for the field's response): 53 s on 16 vCPUs (AMD EPYC).", "pydefect, finite-size charge corrections, 9 runs: 2 to 3 s each on 4 vCPUs (AMD EPYC), summing to 22 s.", "Its runs, timed or not, include those on the perfect crystal, and any on an element, but not those behind its hull of competing phases."]}}